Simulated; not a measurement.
{"formula": "Cs4SrSn3Br12", "space_group": "Im-3m", "property": "refractive index and optical absorption", "method": {"name": "r²SCAN+rVV10 by independent particles, moved to HSE06's gap, without excitons, local fields, phonons or spin–orbit coupling", "program": "dft", "known_error": "In our tests on 54 crystals with direct gaps over 1.2 eV, it missed the refractive index measured below the gap by 3% on average, while Abbe numbers were about a quarter too high, and absorption near the edge was often only half the measured."}, "notes": ["The onsets share the error of HSE06's gap. In our tests on 31 oxides and halides of Zn, Cd, Ga, In, Ge, Sn or Sb, HSE06's gap was nearly always narrower than the measured one, by 0.55 eV on average.", "If this is a halide perovskite, its gap with the coupling is far too narrow: in our tests by 0.5 eV with germanium, and in static cubic cells by 1.1 to 2.1 with tin and 1.5 with lead.", "The remaining notes are on the crystal's structure and ground state.", "The gap of a halide in r²SCAN+rVV10 is typically 25 to 35% too narrow, by our tests.", "With spin–orbit coupling a gap in r²SCAN+rVV10 is usually too narrow, so it needn't be nearer the real one than the gap without."], "caution": "Some of these results are doubtful; see the notes after them.", "values": {"refractive_index_at_long_wavelengths": 2.13, "electronic_permittivity": 4.52, "refractive_index_at_589_nm": 2.64, "abbe_number": null, "onset_of_direct_absorption_at_1_per_μm_eV": 2.03, "onset_above_band_gap_eV": 0.02, "onset_of_direct_absorption_at_10_per_μm_eV": 2.39, "direct_absorption_at_589_nm_per_μm": 2.7, "efficiency_of_an_ideal_solar_cell_0.5_μm_thick_by_direct_absorption_percent": 21.8}, "structure": {"cell": {"a": 11.642}, "sites": [["Cs", "8c", 0.25, 0.25, 0.25], ["Sr", "2a", 0, 0, 0], ["Sn", "6b", 0, 0.5, 0.5], ["Br", "12d", 0.25, 0, 0.5], ["Br", "12e", 0.2524, 0, 0]], "relaxed_in": "r²SCAN+rVV10", "starting_structure": "a calculated one from the Alexandria database"}, "ground_state": {"method": "r²SCAN+rVV10", "program": "dft", "energy_above_hull_meV_per_atom": 28, "magnetic_order": "none"}, "notes_on_the_results": {"notes": ["Every transition is moved up by 0.34 eV, which makes the least direct gap 2.01 eV, as in HSE06. That is also its band gap. The calculated cell is nearly 4 copies of a smaller one, whose bands it folds together, so the least direct gap here may be an indirect gap of that smaller cell.", "The transition across r²SCAN+rVV10's least direct gap, at H in this cell's folded zone, is allowed: its Kane energy 2|p|²/m is 8.62 eV, as a mean over polarisations. That is summed over the 3 transitions within about 0.03 eV of the lowest.", "Up to 9 eV, the mean ε₂, smoothed by 0.1 eV, has 5 peaks, of which the lowest in energy and the most prominent are 7.0 at 2.7 eV, 4.7 at 5.4 eV, 4.1 at 7.5 eV and 3.4 at 8.7 eV.", "Light of 589 nm lies above the direct gap, so the index there is the real part of a complex one, which we haven't tested and which can change fast with the wavelength. The index rises by 0.5637 from 656 to 486 nm, for an Abbe number of 2.9, which doesn't count, since the crystal absorbs at or near those wavelengths.", "Sunlight (AM1.5G) offers 14.4 mA/cm² above the band gap of 2.01 eV, of which a film 500 nm thick on a mirror, with no reflection at its front, absorbs 13.8. With only the radiative loss of a perfect absorber with that gap, a film's efficiency would be 21.8%.", "Spin–orbit coupling, which is left out, narrows the band gap by 0.29 eV, and may move the onsets by as much. The absorption at 589 nm could then be much stronger."]}, "run_times": {"this_property": ["HSE06 single point with band energies (20 atoms, 3×3×3 k-mesh, bands at 2 k-points): 50 s on 16 vCPUs (Intel Xeon).", "r²SCAN+rVV10 single point with independent-particle optics (20 atoms, 3×3×3 k-mesh, 223 bands, k·p interpolation between the k-points): 95 s on 4 vCPUs (Intel Xeon).", "r²SCAN+rVV10 single point with independent-particle optics (20 atoms, 3×3×3 k-mesh, 1 k-point for the optics, 48 empty bands): 59 s on 4 vCPUs (Intel Xeon).", "Together these used 24 vCPU-minutes."]}}